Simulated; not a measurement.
{"formula": "K2NbCl4F2", "space_group": "C2/m", "property": "magnetic ground state among collinear orders", "method": {"name": "r²SCAN+rVV10", "program": "dft", "known_error": "On insulators without a U in our tests, it told rightly whether a magnet has a net moment or is an antiferromagnet in 124 of 135, missed measured ordered moments by 0.4 μB on average, and gave an order to 9 of 22 that really have none. Its competing phases and elements may have used any of our builds. Put on one zero, their energies agreed within 0.13 meV per atom in nine of ten, but about one magnetic run in fifty ended in another state."}, "notes": ["The moments are spins alone, and a site's is that within a sphere whose radius is about 0.4 of its atom's shortest bond. That holds only a third to three quarters of a 4d or 5d ion's spin.", "Without a U, the gap in r²SCAN+rVV10 of a compound with moments on an open d shell can be several times too narrow."], "caution": "Some of these results are doubtful; see the notes after them.", "structure": {"cell": {"a": 8.561, "b": 9.885, "c": 6.488, "beta": 130.22}, "sites": [["K", "4g", 0, 0.2169, 0], ["Nb", "2c", 0, 0, 0.5], ["Cl", "4h", 0, 0.2481, 0.5], ["Cl", "4i", 0.2902, 0, 0.9852], ["F", "4i", 0.1704, 0, 0.4057]], "relaxed_in": "r²SCAN+rVV10", "starting_structure": "a calculated one, made by putting other elements into a structure from the Materials Project or the Crystallography Open Database and relaxing it with the learned potential PET-OMat"}, "values": {"magnetic_order": "antiferromagnetic", "kind_of_order_is_decided_in_this_method": true, "net_moment_μB_per_formula_unit": 0.0, "site_moments_μB": {"Nb": [0.41, -0.41]}, "list_of_orders": [{"order": "the ground state's order (spins opposed in all of the Nb–Nb pairs at 6.49 Å and none at 6.54 Å)", "energy_meV_per_magnetic_atom": -5.0}, {"order": "spins opposed in none of the Nb–Nb pairs at 6.49 Å and all at 6.54 Å", "energy_meV_per_magnetic_atom": -4.9}, {"order": "spins opposed in none of the Nb–Nb pairs at 6.49 Å and half at 6.54 Å", "energy_meV_per_magnetic_atom": -2.5}, {"order": "spins opposed in all of the Nb–Nb pairs at 6.49 Å and half at 6.54 Å", "energy_meV_per_magnetic_atom": -2.5}, {"order": "parallel spins", "energy_meV_per_magnetic_atom": 0}]}, "ground_state": {"method": "r²SCAN+rVV10", "program": "dft", "energy_above_hull_meV_per_atom": 0}, "notes_on_the_results": {"notes": ["By their coarse meshes of k-points, the list's energies can be several meV off.", "Spins are opposed in all of the Nb–Nb pairs at 6.49 Å and in none at 6.54 Å. The spins form alternating (001) layers, 5.0 Å apart. With its spins parallel, the net moment is 1.00 μB per formula unit, which counts the spin outside the spheres too.", "This is the lowest state found from 11 collinear starts. The list's distances and energies, per Nb, are from rougher runs with fewer k-points, on the structure relaxed from parallel spins. With the full k-points, and relaxed only where that promised a gain, this state lies 5.0 meV per Nb below parallel spins. Relaxing this order promised next to no gain, so its structure is the one to which the parallel start relaxed. The list leaves out further states, from 0.0 up."]}}